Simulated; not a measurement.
{"step": "CH2N* → CH2* + N*", "face": "tetragonal MoSi₂(112)", "about": "Part of a network of reactions for the thermal atomic layer deposition of MoSi2 on itself. The slab was cut from the crystal at rev-vdW-DF2's lattice (a = 3.215, c = 7.867 Å), and is 8.3 Å thick, with its lowest 57% of atoms held and Si outermost. In rev-vdW-DF2 it had the lowest surface energy of 19 endings of 9 low-index faces that aren't polar, each in its smallest cell, at chemical potentials midway between those of the film's equilibria with its two neighbouring solids. In rev-vdW-DF2's tests of this slab with Cl, CO and an adatom, a finer k-mesh than the energies' moved an energy of adsorption by up to 0.02 eV (1.8%), a wider cell (where the site was the same) by 0.03 eV (2.3%), and more held layers by 0.09 eV (7.4%), where the percentages are of those energies' mean size. Its outer atoms shift off their symmetric places, in patterns that lie within 0.02 eV a cell of one another. The film is taken to be this form of the crystal, though it may grow in another, or be amorphous.", "method": "Plane-wave PAW DFT in our DFT code. rev-vdW-DF2 made the structures and vibrations, from starts that learned potentials proposed, and r²SCAN+rVV10, optB88-vdW and RPBE are single points on those structures. optB88-vdW is close kin to rev-vdW-DF2, so their agreement shows little, and RPBE has no dispersion, so it binds large fragments too weakly. A star marks what is adsorbed. Each fragment is alone in its cell on a clean face, where a film that grows is crowded and rough. Energies are electronic, with no zero-point energy unless they say so. The slab is Mo24Si60, with its lowest 48 atoms held, in a cell of 1.24 nm² by 25 Å, with a dipole correction. Its k-mesh is 2×2 shifted for structures and 3×3 for energies, which are extrapolated from a Gaussian smearing of 0.2 eV. Each energy had a search for lower electronic states. rev-vdW-DF2's also tested for a magnet, and the other methods have spin only where it found one. Wavenumbers are with the slab held still, so by the reduced mass the stretch of a bond to one of its atoms is too low, by up to about half where that atom is much the lighter. Reactants and products are each at their lowest found, and apart, from runs that aren't among those timed here. Atoms count as bonded within 1.22 times the sum of their covalent radii plus 0.1 Å, and hollows of different stacking aren't told apart.", "search": "The learned potential PET-MAD began 18 scans and 40 guesses with the bonds half made, and refined the lowest, which it also tried at 24 other places. Another learned potential climbed from 32 copies of the lowest tops. DFT tried 1 of the lowest paths, and a lower one may exist. Moves between sites and conformers are taken to be faster than the step. One calculator jumped between all these structures, which is the likely cause of any warning on its trajectory's energy.", "known_errors": ["Against 15 barriers of small molecules on Ru, Rh, Ir and NiAl, derived from measurements (three are those of functionals that match molecular beams, one of them RPBE), the mean absolute error was 0.41 eV (46% of the mean size) in rev-vdW-DF2, 0.50 (55%) in r²SCAN+rVV10, 0.35 (39%) in optB88-vdW and 0.16 (18%) in RPBE. On average rev-vdW-DF2 put the 7 from the gas 0.56 eV (77%) too low, the 5 splittings on the surface 0.29 eV (31%) too low and the 3 recombinations 0.28 eV (22%) too high. In rev-vdW-DF2, 29 differences between them of over 0.2 eV (0.87 on average) were 58% off, and 86% had the right sign. So rev-vdW-DF2 missed our pass mark (0.2 eV and 25%, with differences under 50% off and 85% right in sign). RPBE met it. Trends between faces are barely tested. No measured case had a halogen, a precursor or a large ligand, or was on Mo or a silicide.", "A random 162 steps were searched again on PET-MAD alone, about three times as hard and from another seed. In rev-vdW-DF2 its top was over 0.1 eV lower (about 14% of a typical barrier) in 24, and that much higher in 11. Only 10 of the lower ones were converged saddles that lead to the products, and those were at most 0.5 eV lower.", "As a test of the program alone, VASP made r²SCAN+rVV10 single points on the same structures for 1099 steps of smaller fragments without spin. Its barriers differed from our DFT code's by a mean 0.004 eV (0.6% of their mean size), and by at most 0.03."], "outcome": "The top is a saddle that was converged on DFT's forces, with a negative curvature along its mode. DFT relaxations from its two sides gave the structures before and after it. Those could stop at 0.05 eV/Å, so either may be a shelf and no true minimum.", "top_above_the_reactants_eV": {"rev-vdW-DF2": 0.82, "r²SCAN+rVV10": 0.9, "optB88-vdW": 0.86, "RPBE": 0.89, "range": "0.08 eV, 9% of their mean size (0.08 eV without RPBE)"}, "reaction_energy_eV": {"rev-vdW-DF2": -0.51, "r²SCAN+rVV10": -0.61, "optB88-vdW": -0.53, "RPBE": -0.47, "range": "0.14 eV, 26% of their mean size (0.10 eV without RPBE)", "signs": "agree"}, "rates": {"about": "By transition-state theory, at kT/h over the highest in free energy of the top and the two sides, with no tunnelling, diffusion or count of equivalent paths. Where two fragments meet, a constant is per site, and is to be multiplied by both coverages. The adsorbate's atoms vibrate harmonically on a rigid slab, with imaginary modes and those under 50 cm⁻¹ raised to that, which understates the entropy of what is loosely bound.", "°C": [200, 300, 400], "forward": {"rev-vdW-DF2_zero_point_change_to_the_top_eV": -0.07, "rev-vdW-DF2_prefactor_over_the_top_at_300_°C_per_s": "8.8e+12", "log10_rate_constant_per_s": {"rev-vdW-DF2": [4.8, 6.3, 7.3], "r²SCAN+rVV10": [4.0, 5.6, 6.7], "optB88-vdW": [4.4, 6.0, 7.1], "RPBE": [4.0, 5.6, 6.8], "range": [0.8, 0.7, 0.6], "range_without_RPBE": [0.8, 0.7, 0.6]}}, "backward": {"rev-vdW-DF2_zero_point_change_to_the_top_eV": -0.02, "rev-vdW-DF2_prefactor_over_the_top_at_300_°C_per_s": "7.5e+12", "log10_rate_constant_per_s": {"rev-vdW-DF2": [-1.1, 1.3, 3.1], "r²SCAN+rVV10": [-3.0, -0.2, 1.7], "optB88-vdW": [-1.8, 0.8, 2.6], "RPBE": [-1.6, 1.0, 2.8], "range": [1.9, 1.5, 1.4], "range_without_RPBE": [1.9, 1.5, 1.4]}}}, "in_rev-vdW-DF2": {"apart": {"CH2N*": "C to 1 Si; N to 2 Si", "CH2*": "C to 2 Si", "N*": "N to 1 Mo and 2 Si"}, "along_the_path": {"before": {"eV_against_the_top_on_the_structures_mesh": -0.62, "parting_C1–N4_Å": 1.4, "bonded": "C to 1 Mo; N to 1 Mo and 2 Si"}, "top": {"eV_against_the_top_on_the_structures_mesh": 0.0, "parting_C1–N4_Å": 1.82, "bonded": "C to 1 Mo and 1 Si; N to 1 Mo and 2 Si"}, "after": {"eV_against_the_top_on_the_structures_mesh": -0.93, "parting_C1–N4_Å": 2.7, "bonded": "C to 1 Mo and 1 Si; N to 1 Mo and 2 Si"}}, "at_the_top": {"bonds_to_the_slab_Å": {"C1–Si(s)": [2.0], "C1–Mo(s)": [2.34], "N4–Si(s)": [1.79, 1.84], "N4–Mo(s)": [2.2]}, "own_bonds_Å": {"C1–H2": 1.1, "C1–H3": 1.09, "C1–N4": 1.82}, "bader_charge_e": -2.1, "bader_charges_e": {"C1": -0.55, "H2": 0.07, "H3": 0.06, "N4": -1.68}, "work_function_eV": {"clean": 4.58, "with_it": 4.39}, "d_band_centre_of_the_bonded_atoms_when_clean_eV": -0.28, "largest_move_of_a_slab_atom_Å": 0.55, "wavenumbers_cm-1": "572i 233 341 420 502 607 698 1010 1018 1301 2976 3070", "structure_Å": "C1 0.00 0.00 1.06; H2 0.41 -0.92 1.50; H3 -0.28 0.75 1.80; N4 1.60 0.68 0.53; Mo(s) 0.22 0.66 -1.18; Si(s) -1.59 -0.68 0.06; Si(s) 2.79 -0.25 -0.43; Si(s) 1.69 2.48 0.13"}}, "doubts": ["Some of these results are doubtful; see the notes after them."], "notes_on_the_results": {"doubts": ["N* moves distant atoms of the slab by up to 0.46 Å, so its energy may include a change of the face itself.", "The top moves distant atoms of the slab by up to 0.47 Å, so its energy may include a change of the face itself."]}, "run_times": ["a search for a fragment's poses with the learned potential PET-MAD (88 atoms): 159 s on 16 vCPUs (AMD EPYC).", "a search for a step's saddles with the learned potential PET-MAD (88 atoms): 723 s on 16 vCPUs (AMD EPYC).", "rev-vdW-DF2 search for a saddle and its ends in our DFT code, with the learned potential PET-MAD choosing the steps (88 atoms): 443 s on 16 vCPUs (AMD EPYC).", "rev-vdW-DF2 relaxation of a slab in our DFT code (84 atoms): 23 s on 16 vCPUs (AMD EPYC).", "rev-vdW-DF2 single point on a slab in our DFT code, with a search for lower electronic states, 3 runs (84 to 88 atoms): 16 to 323 s each on 16 vCPUs (AMD EPYC).", "r²SCAN+rVV10 single point on a slab in our DFT code, with a search for lower electronic states, 2 runs (84 to 88 atoms): 92 to 155 s each on 16 vCPUs (AMD EPYC).", "optB88-vdW single point on a slab in our DFT code, with a search for lower electronic states, 2 runs (84 to 88 atoms): 29 to 54 s each on 16 vCPUs (AMD EPYC).", "RPBE single point on a slab in our DFT code, with a search for lower electronic states, 2 runs (84 to 88 atoms): 41 to 51 s each on 16 vCPUs (AMD EPYC).", "searches for saddles and their ends with a learned potential, and not DFT (88 atoms): 18 s on one shared H100.", "rev-vdW-DF2 force constants of an adsorbate by finite differences in our DFT code (88 atoms): 337 s on 16 vCPUs (AMD EPYC)."]}